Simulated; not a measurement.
{"formula": "ScPd3In2", "space_group": "P4/mmm", "property": "electric field gradients and quadrupole couplings", "method": {"name": "r²SCAN", "program": "our DFT code", "known_error": "In our tests on 74 crystals, 83 quadrupole couplings of various elements lay typically 10% from the measured ones, and within 25% four times in five, though small ones can be far off."}, "notes": ["The gradients are for atoms at rest. Vzz is the tensor's principal value of largest size. A coupling is the size of eQVzz/h, for the isotope's tabulated quadrupole moment Q (Stone, IAEA, INDC(NDS)-0833, 2021). A site's number counts its element's sites in the structure's order.", "Spin–orbit coupling is left out, which can move the gradients at and beside In. In our tests it moved some heavy elements' by next to nothing, and Bi's in Bi₂Se₃ by over half."], "caution": "Some of these results are doubtful; see the notes after them.", "structure": {"cell": {"a": 3.324, "c": 9.552}, "sites": [["Sc", "1a", 0, 0, 0], ["Pd", "1d", 0.5, 0.5, 0.5], ["Pd", "2h", 0.5, 0.5, 0.1622], ["In", "2g", 0, 0, 0.3322]], "relaxed_in": "r²SCAN", "starting_structure": "a calculated one from the Alexandria database"}, "values": {"sites": {"Sc": {"Vzz_1e21_V_per_m2": 1.63, "asymmetry": 0.0, "isotope": "45Sc", "quadrupole_coupling_size_MHz": 8.67, "highest_NQR_line_MHz": 1.86}, "Pd1": {"Vzz_1e21_V_per_m2": -1.8, "asymmetry": 0.0, "isotope": "105Pd", "quadrupole_coupling_size_MHz": 28.7, "highest_NQR_line_MHz": 8.6}, "Pd2": {"Vzz_1e21_V_per_m2": -5.06, "asymmetry": 0.0, "isotope": "105Pd", "quadrupole_coupling_size_MHz": 80.8, "highest_NQR_line_MHz": 24.2}, "In": {"Vzz_1e21_V_per_m2": -3.77, "asymmetry": 0.0, "Vzz_axis": "along c (towards a neighbouring Sc)", "isotope": "115In", "quadrupole_coupling_size_MHz": 70.3, "highest_NQR_line_MHz": 11.7}}}, "ground_state": {"method": "r²SCAN", "program": "our DFT code", "energy_above_hull_meV_per_atom": 64, "magnetic_order": "none"}, "notes_on_the_results": {"notes": ["By Löwdin's projections, In's p orbital along the axis of Vzz holds 0.80 electrons, and the two across it 0.71 each on average. These counts move charge from anions to cations, so they compare only between sites with like neighbours, and to about 0.03 electron. In our tests an imbalance of under 0.2 electron followed the gradient poorly.", "The gradient at Pd1 and Pd2 is what is left of large parts that cancel. In our repeats of gradients over 0.3 × 10²¹ V/m² that passed our other checks, our DFT code's and VASP's sizes differed by over a quarter at 3 of 36 sites of Pd and 12 of 55 of Pt.", "At Sc, Pd1 and Pd2, a coarser mesh of k-points may change the gradient by up to a quarter, or by 0.04 × 10²¹ V/m² where it is small.", "The remaining notes are on the crystal's structure and ground state.", "Another structure of this formula, one from Alexandria in space group P-3m1, lies 60 meV per atom below the crystal."]}, "run_times": {"this_property": ["Our DFT code, r²SCAN single point with electric field gradients (6 atoms, 3,888 k-points): 12 s on 16 vCPUs (AMD EPYC).", "Our DFT code, r²SCAN single point with electric field gradients (6 atoms, 1,800 k-points): 20 s on 4 vCPUs (AMD EPYC).", "Our DFT code, r²SCAN single point (6 atoms, 864 k-points): 14 s on 4 vCPUs (AMD EPYC).", "Together these used 5.5 vCPU-minutes."]}}